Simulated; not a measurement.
{"formula": "NH4Sb(PO4)F·H2O", "space_group": "P-1", "property": "orbital make-up of the electronic states", "method": {"name": "r²SCAN+rVV10, with Löwdin's projections of the states", "program": "our DFT code", "known_error": "In our tests on 61 crystals, our DFT code and VASP agreed within 0.05 eV on a centre and 1 point on a share nine times in ten, but another choice of orbitals often changes a share by 10 to 60% of itself, and typically moves a centre by 0.1 eV, or by 0.3 for an early metal's d and 0.7 for a metal's p."}, "notes": ["Our DFT code projects the states on free atoms' orbitals, made orthogonal by Löwdin's method, and our own script averages over energy, so counts and shares are approximate.", "A shell's centre is the mean energy of the middle 80% of its filled states, over all its element's atoms, and its marks are the means around their 10% and 90% points. Its count includes its share of the bonds, so a formally empty shell has one too.", "What a shell has below the lowest energy that is counted, as in the 2s bands of N, O and F, is left out, so its count can be short.", "Energies are from the valence-band top, and states are counted down to −12 eV, or −17 for Sb 5s. A shell may have gaps between its marks, so its centre is a mean and needn't be a level. Weight in a distant band can pull a mark far out, and the centre too.", "The shares of the highest filled and the lowest empty state are means over any states that are degenerate with them. Those within 0.3 eV can differ, since a flatter band nearby can outweigh that state.", "The rest of the states lies in shells that aren't named, such as most elements' outer s, or in no orbital, as between the atoms.", "These states are calculated without spin–orbit coupling, which would split Sb 5p.", "The remaining notes are on the crystal's structure and ground state.", "The gap in r²SCAN+rVV10 is typically 20 to 30% too narrow, by our tests."], "caution": "The crystal's structure or ground state is in some doubt; see the notes after the results.", "structure": {"cell": {"a": 6.506, "b": 6.502, "c": 8.503, "alpha": 117.1, "beta": 107.19, "gamma": 90.2}, "sites": [["N", "2i", 0.2532, 0.314, 0.4987], ["H", "2i", 0.1311, 0.1738, 0.4081], ["H", "2i", 0.2445, 0.3794, 0.6324], ["H", "2i", 0.2383, 0.4431, 0.4589], ["H", "2i", 0.2264, 0.7263, 0.3305], ["H", "2i", 0.2587, 0.8441, 0.5428], ["H", "2i", 0.4057, 0.266, 0.5022], ["Sb", "2i", 0.2339, 0.2133, 0.9464], ["P", "2i", 0.2514, 0.7512, 0.0007], ["O", "2i", 0.1376, 0.8535, 0.8721], ["O", "2i", 0.1195, 0.7634, 0.1279], ["O", "2i", 0.2663, 0.4942, 0.8739], ["O", "2i", 0.2976, 0.715, 0.4448], ["O", "2i", 0.4812, 0.8918, 0.1285], ["F", "2i", 0.1201, 0.0536, 0.6715]], "relaxed_in": "r²SCAN+rVV10", "starting_structure": "a calculated one from the Open Quantum Materials Database"}, "values": {"filled_shells": {"N 2p": {"electrons_per_atom": 4.2, "centre_eV": -7.68, "lower_mark_eV": -8.1, "upper_mark_eV": -5.2}, "H 1s": {"electrons_per_atom": 0.4, "centre_eV": -7.8, "lower_mark_eV": -8.2, "upper_mark_eV": -6.4}, "Sb 5s": {"electrons_per_atom": 1.6, "centre_eV": -5.93, "lower_mark_eV": -9.9, "upper_mark_eV": -0.4}, "Sb 5p": {"electrons_per_atom": 1.4, "centre_eV": -4.28, "lower_mark_eV": -7.5, "upper_mark_eV": -0.4}, "P 3p": {"electrons_per_atom": 1.1, "centre_eV": -5.72, "lower_mark_eV": -7.6, "upper_mark_eV": -3.6}, "O 2p": {"electrons_per_atom": 5.0, "centre_eV": -3.73, "lower_mark_eV": -7.7, "upper_mark_eV": -1.4}, "F 2p": {"electrons_per_atom": 5.6, "centre_eV": -4.15, "lower_mark_eV": -6.8, "upper_mark_eV": -3.0}}, "shares_within_0.3_eV_of_the_valence_band_top_percent": {"O 2p": 59, "Sb 5s": 22, "Sb 5p": 16, "the rest": 3}, "shares_within_0.3_eV_of_the_conduction_band_bottom_percent": {"Sb 5p": 46, "H 1s": 8, "P 3p": 7, "O 2p": 6, "F 2p": 5, "Sb 5s": 5, "the rest": 23}, "shares_of_the_highest_filled_state_percent": {"O 2p": 60, "Sb 5s": 21, "Sb 5p": 16, "the rest": 2}, "shares_of_the_lowest_empty_state_percent": {"Sb 5p": 43, "H 1s": 10, "P 3p": 8, "O 2p": 7, "Sb 5s": 5, "F 2p": 4, "the rest": 23}}, "ground_state": {"method": "r²SCAN+rVV10", "program": "our DFT code", "energy_above_hull_meV_per_atom": 0, "magnetic_order": "none"}, "notes_on_the_results": {"notes": ["The remaining notes are on the crystal's structure and ground state.", "The crystal's relaxation moved far from the starting structure."]}, "run_times": {"this_property": ["Our DFT code, r²SCAN+rVV10 single point with density of states (30 atoms, 4×4×4 k-mesh, 648-point k-mesh for the density of states): 1.7 min on 16 vCPUs (Intel Xeon)."]}}